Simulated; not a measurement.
{"series": "recombinative desorption, as the reaction changes (crystal: Ge₀.₈₇₅Sn₀.₁₂₅; face: (001)-2×1; cover of the other sites: none; site: the two atoms of one dimer; strain: that of growth on Ge)", "what_changes": "the reaction", "about": "These values are gathered from the members' own records, and the series may have further members that aren't given here. A pair of members is compared in the methods that have both. The methods disagree on it if two put it in opposite orders, each by more than any stated margin, and it's otherwise too close to tell if one is within that margin. Signs are counted likewise. A percentage is null where the mean size is within the margin. Agreement between methods doesn't show that they're right.", "quantities": [{"quantity": "the barrier from the lowest earlier minimum on the surface to the saddle, in eV", "methods_and_checks": ["Plane-wave PAW DFT on slabs in the DFT code, with no zero-point terms. A learned potential proposed the structures, r²SCAN+rVV10 converged them, and any other method is a single point on those. This sort of step missed our check against measurements. Against 6 measured barriers to the desorption of H₂ from Si, Ge and diamond, and of HCl and HBr from Ge, with zero-point terms added and the lowest of our mechanisms for each, r²SCAN+rVV10 was off by 0.33 eV on average (15% of their mean size), and too high in 4. On the same structures the error was 0.34 eV (15%) in HSE06-D3(BJ), 0.43 eV (19%) in rev-vdW-DF2, 0.49 eV (21%) in RPBE. Of 8 differences over 0.3 eV between those cases, r²SCAN+rVV10 had the right sign in 8, and was off by 0.63 eV (39%) on average. Most of the references rest on desorption peaks with an assumed prefactor, and are uncertain by about 15%. The largest misses, on diamond, are each for one mechanism. RPBE has no dispersion term, so can put a state that dispersion binds, as it does a large adsorbed molecule, far too high. The methods' agreement is therefore also counted without it."], "members": [{"member": "Cl* + H* → HCl(g), at the two atoms of one dimer (Ge–Cl and Ge–H)", "r²SCAN+rVV10": 1.62, "HSE06-D3(BJ)": 1.61, "rev-vdW-DF2": 1.36, "RPBE": 1.4}, {"member": "H* + H* → H₂(g), at the two atoms of one dimer (Ge–H and Ge–H)", "note": "Its own record lists a doubt.", "r²SCAN+rVV10": 1.95, "HSE06-D3(BJ)": 1.95, "rev-vdW-DF2": 1.67, "RPBE": 1.71}], "agreement": {"margin": 0.03, "all methods but RPBE": {"on_each_member's_sign": {"agree": 2, "disagree": 0}, "on_each_pair's_order": {"agree": 1, "disagree": 0}}, "all methods": {"on_each_member's_sign": {"agree": 2, "disagree": 0}, "on_each_pair's_order": {"agree": 1, "disagree": 0}}, "HSE06-D3(BJ) against r²SCAN+rVV10": {"on_each_member's_sign": {"agree": 2, "disagree": 0}, "on_each_pair's_order": {"agree": 1, "disagree": 0}, "mean_difference": -0.005, "mean_absolute_difference_as_percent_of_the_mean_size": 0.3, "mean_absolute_difference_in_changes_between_members_as_percent_of_their_mean_size": 3.0}, "rev-vdW-DF2 against r²SCAN+rVV10": {"on_each_member's_sign": {"agree": 2, "disagree": 0}, "on_each_pair's_order": {"agree": 1, "disagree": 0}, "mean_difference": -0.27, "mean_absolute_difference_as_percent_of_the_mean_size": 15.1, "mean_absolute_difference_in_changes_between_members_as_percent_of_their_mean_size": 6.1}, "RPBE against r²SCAN+rVV10": {"on_each_member's_sign": {"agree": 2, "disagree": 0}, "on_each_pair's_order": {"agree": 1, "disagree": 0}, "mean_difference": -0.23, "mean_absolute_difference_as_percent_of_the_mean_size": 12.9, "mean_absolute_difference_in_changes_between_members_as_percent_of_their_mean_size": 6.1}}}, {"quantity": "the largest rise on the whole way from the reactants to the products, any desorption included, in eV", "methods_and_checks": ["Plane-wave PAW DFT on slabs in the DFT code, with no zero-point terms. A learned potential proposed the structures, r²SCAN+rVV10 converged them, and any other method is a single point on those. This sort of step missed our check against measurements. Against 6 measured barriers to the desorption of H₂ from Si, Ge and diamond, and of HCl and HBr from Ge, with zero-point terms added and the lowest of our mechanisms for each, r²SCAN+rVV10 was off by 0.33 eV on average (15% of their mean size), and too high in 4. On the same structures the error was 0.34 eV (15%) in HSE06-D3(BJ), 0.43 eV (19%) in rev-vdW-DF2, 0.49 eV (21%) in RPBE. Of 8 differences over 0.3 eV between those cases, r²SCAN+rVV10 had the right sign in 8, and was off by 0.63 eV (39%) on average. Most of the references rest on desorption peaks with an assumed prefactor, and are uncertain by about 15%. The largest misses, on diamond, are each for one mechanism. RPBE has no dispersion term, so can put a state that dispersion binds, as it does a large adsorbed molecule, far too high. The methods' agreement is therefore also counted without it."], "members": [{"member": "Cl* + H* → HCl(g), at the two atoms of one dimer (Ge–Cl and Ge–H)", "r²SCAN+rVV10": 1.89, "HSE06-D3(BJ)": 1.83, "rev-vdW-DF2": 1.52, "RPBE": 1.4}, {"member": "H* + H* → H₂(g), at the two atoms of one dimer (Ge–H and Ge–H)", "note": "Its own record lists a doubt.", "r²SCAN+rVV10": 1.95, "HSE06-D3(BJ)": 1.95, "rev-vdW-DF2": 1.67, "RPBE": 1.71}], "agreement": {"margin": 0.03, "all methods but RPBE": {"on_each_member's_sign": {"agree": 2, "disagree": 0}, "on_each_pair's_order": {"agree": 1, "disagree": 0}}, "all methods": {"on_each_member's_sign": {"agree": 2, "disagree": 0}, "on_each_pair's_order": {"agree": 1, "disagree": 0}}, "HSE06-D3(BJ) against r²SCAN+rVV10": {"on_each_member's_sign": {"agree": 2, "disagree": 0}, "on_each_pair's_order": {"agree": 1, "disagree": 0}, "mean_difference": -0.03, "mean_absolute_difference_as_percent_of_the_mean_size": 1.6, "mean_absolute_difference_in_changes_between_members_as_percent_of_their_mean_size": 100.0}, "rev-vdW-DF2 against r²SCAN+rVV10": {"on_each_member's_sign": {"agree": 2, "disagree": 0}, "on_each_pair's_order": {"agree": 1, "disagree": 0}, "mean_difference": -0.325, "mean_absolute_difference_as_percent_of_the_mean_size": 16.9, "mean_absolute_difference_in_changes_between_members_as_percent_of_their_mean_size": 150.0}, "RPBE against r²SCAN+rVV10": {"on_each_member's_sign": {"agree": 2, "disagree": 0}, "on_each_pair's_order": {"agree": 1, "disagree": 0}, "mean_difference": -0.365, "mean_absolute_difference_as_percent_of_the_mean_size": 19.0, "mean_absolute_difference_in_changes_between_members_as_percent_of_their_mean_size": 416.7}}}, {"quantity": "the reaction energy, in eV", "methods_and_checks": ["Plane-wave PAW DFT on slabs in the DFT code, with no zero-point terms. A learned potential proposed the structures, r²SCAN+rVV10 converged them, and any other method is a single point on those. This sort of step missed our check against measurements. Against 6 measured barriers to the desorption of H₂ from Si, Ge and diamond, and of HCl and HBr from Ge, with zero-point terms added and the lowest of our mechanisms for each, r²SCAN+rVV10 was off by 0.33 eV on average (15% of their mean size), and too high in 4. On the same structures the error was 0.34 eV (15%) in HSE06-D3(BJ), 0.43 eV (19%) in rev-vdW-DF2, 0.49 eV (21%) in RPBE. Of 8 differences over 0.3 eV between those cases, r²SCAN+rVV10 had the right sign in 8, and was off by 0.63 eV (39%) on average. Most of the references rest on desorption peaks with an assumed prefactor, and are uncertain by about 15%. The largest misses, on diamond, are each for one mechanism. RPBE has no dispersion term, so can put a state that dispersion binds, as it does a large adsorbed molecule, far too high. The methods' agreement is therefore also counted without it."], "members": [{"member": "Cl* + H* → HCl(g), at the two atoms of one dimer (Ge–Cl and Ge–H)", "r²SCAN+rVV10": 1.89, "HSE06-D3(BJ)": 1.83, "rev-vdW-DF2": 1.52, "RPBE": 1.23}, {"member": "H* + H* → H₂(g), at the two atoms of one dimer (Ge–H and Ge–H)", "note": "Its own record lists a doubt.", "r²SCAN+rVV10": 1.2, "HSE06-D3(BJ)": 1.16, "rev-vdW-DF2": 0.77, "RPBE": 0.64}], "agreement": {"margin": 0.03, "all methods but RPBE": {"on_each_member's_sign": {"agree": 2, "disagree": 0}, "on_each_pair's_order": {"agree": 1, "disagree": 0}}, "all methods": {"on_each_member's_sign": {"agree": 2, "disagree": 0}, "on_each_pair's_order": {"agree": 1, "disagree": 0}}, "HSE06-D3(BJ) against r²SCAN+rVV10": {"on_each_member's_sign": {"agree": 2, "disagree": 0}, "on_each_pair's_order": {"agree": 1, "disagree": 0}, "mean_difference": -0.05, "mean_absolute_difference_as_percent_of_the_mean_size": 3.2, "mean_absolute_difference_in_changes_between_members_as_percent_of_their_mean_size": 2.9}, "rev-vdW-DF2 against r²SCAN+rVV10": {"on_each_member's_sign": {"agree": 2, "disagree": 0}, "on_each_pair's_order": {"agree": 1, "disagree": 0}, "mean_difference": -0.4, "mean_absolute_difference_as_percent_of_the_mean_size": 25.9, "mean_absolute_difference_in_changes_between_members_as_percent_of_their_mean_size": 8.7}, "RPBE against r²SCAN+rVV10": {"on_each_member's_sign": {"agree": 2, "disagree": 0}, "on_each_pair's_order": {"agree": 1, "disagree": 0}, "mean_difference": -0.61, "mean_absolute_difference_as_percent_of_the_mean_size": 39.5, "mean_absolute_difference_in_changes_between_members_as_percent_of_their_mean_size": 14.5}}}]}